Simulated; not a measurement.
{"formula": "TaRhIrPd", "space_group": "Pmmm", "property": "optical response and colour of a metal", "method": {"name": "r²SCAN", "program": "dft", "known_error": "In our tests on 21 metals, its reflectance near 633 nm missed the measured one by 4 percentage points in the median, but by 19 to 28 in copper, TiN and AuAl₂, and in an earlier test by 38 in VN."}, "notes": ["The spectrum is that of independent particles, without local fields or spin–orbit coupling. The free electrons' damping isn't calculated, but taken as 0.1 eV. The transitions between bands are smeared by 0.1 eV, and their lifetimes, which would smooth peaks and dips, are left out.", "A reflectance is a flat surface's at normal incidence, and the colour is that of its mirror reflection in daylight. They and ε are means over polarisations. The film is free-standing and has that mean ε, and the sunlight is AM1.5G. The sphere is far smaller than the wavelength, and a value for a range is a mean over photon energy.", "The lowest plasmon is taken as the first energy at which ε₁ rises through zero with an ε₂ under 2, or under 5 if that zero is sharp. The strongest peak of energy loss can lie far higher. Over 8 eV ε₁ often grazes zero, so the plasmon can be many eV wide, and another zero could have counted. Its energy hasn't been tested against measurement."], "structure": {"cell": {"a": 3.795, "b": 3.939, "c": 3.96}, "sites": [["Ta", "1a", 0, 0, 0], ["Rh", "1d", 0.5, 0, 0.5], ["Ir", "1f", 0.5, 0.5, 0], ["Pd", "1g", 0, 0.5, 0.5]], "relaxed_in": "r²SCAN", "starting_structure": "a calculated one from the Alexandria database"}, "values": {"unscreened_plasma_energy_of_free_electrons_eV": 4.67, "least_unscreened_plasma_energy_over_polarisations_eV": 4.39, "polarisation_of_plasmon_and_onset": "along c", "lowest_plasmon_eV": 9.56, "interband_onset_eV": null, "reflectance_percent": {"450 nm": 62, "550 nm": 62, "633 nm": 57, "650 nm": 56}, "permittivity_at_633_nm": {"ε1": 23, "ε2": 34}, "interband_ε2": {"0.5 eV": 20, "0.75 eV": 29, "1 eV": 32, "1.25 eV": 33, "1.5 eV": 30, "2 eV": 35, "3 eV": 33, "5 eV": 9.8}, "colour_CIELAB": {"L*": 82, "a*": -2, "b*": -1, "C*": 2}, "sunlight_absorbed_by_an_opaque_piece_percent": 41, "daylight_through_a_10_nm_film_percent": 9, "width_of_hyperbolic_range_eV": 0.0, "absorption_of_a_small_sphere_in_water_um2_per_um3": {"400 to 700 nm": 6.4, "700 to 1350 nm": 3.2}, "mean_interband_ε2_from_800_to_2500_nm": 30}, "ground_state": {"method": "r²SCAN", "program": "dft", "energy_above_hull_meV_per_atom": 68, "magnetic_order": "none"}, "notes_on_the_results": {"notes": ["The free electrons' plasma energy is 4.67 eV (4.4 along a, 4.7 along b and 4.9 along c). The plasmon is given for light polarised along c, where the crystal conducts best. That polarisation's ε₁ first rises through zero at 0.67 eV, but with an ε₂ of 38 that is too damped to count as a plasmon. The lowest zero that is sharp, or has little loss, is the plasmon at 9.56 eV.", "Up to 8 eV, the mean ε₂ of the transitions between bands has local peaks of 33 at 1.3 eV and 43 at 2.2 eV. For light polarised along c, the ε₂ of the transitions between bands is already over 1 at 0.3 eV, the lowest energy that is looked at, so no onset is given. A clear window, in which it stays under 1 just above the plasmon, is looked for only where the plasmon lies under 5 eV.", "At 633 nm, depending on the polarisation, it reflects 60% along a, 58% along b and 54% along c, a contrast of 6 points.", "The absorption of a small sphere of it in water has no strong, clear peak between 0.5 and 5 eV, but rises to 41 μm² per μm³ by 5 eV. The sphere's plasmon needs ε₁ near −3.5 and a small ε₂.", "From 2.64 eV to 3.25 eV, ε₁ is negative for one polarisation and positive for another. But to count as hyperbolic it has to be larger in size than ε₂ in both, and no such range is 0.05 eV wide. Within that stretch it comes nearest at 2.92 eV, where ε is −9.4 + 38i along a, −0.38 + 31i along b and 7.4 + 30i along c."]}, "run_times": {"this_property": ["r²SCAN single point with independent-particle optics (4 atoms, 972 k-points, 73 bands, k·p interpolation between the k-points): 87 s on 4 vCPUs (AMD EPYC)."]}}